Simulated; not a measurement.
{"material": "amorphous SiO₂/largely crystalline HfO₂ with an oxide layer of 50% Ce and 50% Sn", "family": "dipole layers between amorphous silica and largely crystalline hafnia", "design": {"dopant": "Sn", "codopant": "Ce", "share": 50}, "added_cations_1e14_per_cm2": {"Ce": 3.63, "Sn": 3.63}, "method": "Learned potentials made this structure. NEP89 quenched the two films, and PET-MAD relaxed them, and then, with every mass set to 25 u, melted the middle of the stack at 5000 K, held it at 3200 K for 4.5 ps, cooled it to 1400 K in 9 ps and then to 100 K, and relaxed it. r²SCAN at 500 eV (PAW, Γ point, dipole correction) then relaxed it for up to 12 steps, towards 0.12 eV/Å. Atoms tagged 0 stayed where the potentials put them, and those tagged 2 moved as one body. The undoped stacks' and crystalline oxides' values were calculated beforehand in the DFT code, with the same PAW files. A threshold shift is the vacuum step of a blank, which is the same stack with a layer of HfO₂, less this stack's.", "check_against_measurements": "This method missed its check: for six elements, differences between mean shifts were 0.32 V off, where 0.25 was allowed and predicting no change gives 0.44. That supports a large change's direction, and not its size. The other quantities are unchecked. No measured shift was compared for Ce. No measured shift was compared for Sn.", "limits": "There is no silicon channel, gate metal or fixed charge, and the layer was put at the interface by hand. The potentials have no explicit long-range electrostatics. PET-MAD's energies favour large dipoles more than r²SCAN's do, so it probably exaggerates differences between layers. The slab's free faces can set its gap. The melt's height is fixed by an assumed volume for each oxide, which the added thickness mostly repeats.", "note": "This is one small glass. Its step scatters from glass to glass by 0.6 to 1.2 V, depending on the layer, so only the mean of many is a prediction. A state's shares are as the DFT code divides it among the atoms, and another division would give other shares.", "zero_of_the_shifts": "The blank only adds HfO₂ to HfO₂, which should shift nothing, yet its vacuum step lies 0.26 ± 0.05 V from that of the stack with no layer, for an unknown cause. So the zero of these shifts is unsure by about that much, and those from the blank were mostly more negative than the measured ones.", "threshold_shift_of_all_cells_V": {"mean": -0.331, "standard_error": 0.055, "cells": 119, "mean_from_the_stack_with_no_layer": -0.073}, "r2SCAN": {"vacuum_step_hafnia_less_silica_eV": -1.667, "slab_gap_eV": 1.072, "highest_filled_state_shares": {"O": 0.95, "Si": 0.02, "Hf": 0.01, "Sn": 0.0, "Ce": 0.02}, "lowest_empty_state_shares": {"O": 0.03, "Si": 0.0, "Hf": 0.0, "Sn": 0.0, "Ce": 0.97}, "threshold_shift_V": 0.933, "largest_force_left_eV_per_angstrom": 0.073, "dopants": {"Ce": {"effective_coordination_number": 4.29, "oxygen_bond_angstrom": 2.211, "share_of_its_oxygens_on_Si": 0.45, "share_of_its_oxygens_on_Hf": 0.45}, "Sn": {"effective_coordination_number": 5.55, "oxygen_bond_angstrom": 2.076, "share_of_its_oxygens_on_Si": 0.37, "share_of_its_oxygens_on_Hf": 0.58}}, "Si_O_Si_bridges": 41, "oxygens_on_one_Si": 15, "O_O_bonds": 0}, "structure_from_the_learned_potentials": {"cell_angstrom": [10.5, 10.5, 30.0], "elements": "O O Si O O O O O O O Si O O O Si Si O O Si Si O O Si Si O O Si O Si Si O Si Si Si Si Si O Si Si O Si O Si O O O O O Si O O O O O O Si O O O O O O O Si O O Si O O O O O O Hf Hf Hf O O O Hf O O O O O Hf O O O Hf Hf Hf O O O Hf O O O O O Hf O O O O O O O Hf O O O O Hf O Hf O O Hf Hf O O O Hf O O O O O Hf O Hf Hf Hf Hf O Hf O O O Hf O Hf O Sn O O O O O Ce O O Sn Ce O Sn Ce O Ce O Sn O O O O O", "tags": "101000101101001011110110100000111000111111111010111100001000001000010111221122212111221111121222212112122121221211111212211122222221111211122221111111111111111111111111", "positions_angstrom": [[5.594, 8.742, 11.69], [10.096, 2.97, 6.368], [1.458, 10.33, 11.657], [10.276, 7.886, 8.491], [8.275, 9.634, 7.847], [0.673, 5.413, 7.609], [5.219, 0.318, 13.839], [6.567, 9.819, 5.703], [1.278, 6.344, 10.035], [9.183, 2.2, 11.21], [7.968, 6.648, 6.717], [6.306, 2.628, 15.882], [10.433, 0.871, 7.912], [6.603, 4.826, 8.709], [4.006, 8.623, 11.247], [10.237, 1.318, 6.357], [1.565, 1.514, 11.839], [2.649, 9.311, 14.557], [5.909, 1.139, 12.639], [1.796, 2.726, 10.724], [8.426, 7.992, 5.861], [3.212, 3.425, 10.994], [1.037, 5.09, 14.049], [3.906, 7.888, 8.267], [1.59, 5.461, 12.525], [9.047, 0.356, 5.733], [1.273, 0.52, 8.743], [5.052, 3.951, 6.887], [8.095, 9.594, 6.235], [8.754, 8.41, 8.799], [4.883, 1.432, 11.404], [1.693, 6.715, 11.56], [4.616, 2.757, 10.511], [2.573, 0.771, 6.203], [4.541, 2.48, 7.338], [5.128, 10.182, 6.368], [0.317, 10.177, 12.852], [7.174, 3.044, 14.6], [7.222, 9.225, 11.58], [10.46, 3.927, 13.465], [6.839, 4.905, 10.335], [2.987, 9.786, 11.782], [2.337, 3.036, 15.663], [0.6, 3.786, 10.801], [4.817, 6.664, 14.114], [2.347, 10.496, 7.639], [7.429, 4.67, 14.509], [4.578, 6.407, 8.118], [9.537, 3.541, 10.381], [6.49, 2.549, 13.213], [6.471, 6.172, 11.26], [8.402, 4.644, 10.735], [7.896, 7.128, 8.286], [5.435, 1.147, 7.05], [3.135, 2.264, 6.542], [9.962, 4.317, 7.33], [7.152, 0.304, 11.941], [4.354, 2.448, 8.944], [2.32, 7.533, 8.028], [6.473, 6.124, 6.36], [8.878, 5.3, 6.607], [1.109, 0.936, 5.522], [4.071, 8.662, 9.649], [0.96, 6.769, 8.503], [9.624, 3.639, 8.777], [4.681, 8.892, 7.253], [5.628, 5.337, 7.51], [1.782, 1.954, 9.308], [3.78, 10.468, 5.444], [8.139, 8.852, 10.26], [3.261, 7.243, 11.673], [1.02, 10.104, 10.071], [5.77, 5.639, 22.546], [7.025, 2.137, 24.127], [8.87, 8.624, 17.211], [3.68, 0.273, 18.775], [8.493, 5.642, 22.732], [5.771, 2.138, 22.545], [5.733, 0.389, 24.502], [3.103, 3.599, 19.196], [5.731, 7.394, 24.501], [9.703, 3.792, 20.846], [4.49, 3.822, 20.785], [10.429, 5.08, 18.727], [0.478, 3.89, 24.493], [9.609, 7.39, 23.02], [7.917, 8.463, 12.823], [9.743, 7.316, 20.844], [2.153, 1.733, 19.307], [3.348, 7.502, 19.355], [3.213, 7.511, 15.027], [7.027, 9.136, 24.127], [2.637, 7.081, 16.986], [3.245, 2.14, 22.741], [5.773, 9.135, 22.544], [9.608, 3.89, 23.019], [0.479, 0.389, 24.494], [5.149, 6.437, 18.52], [8.495, 9.139, 22.733], [2.427, 5.576, 19.045], [8.555, 2.183, 14.736], [4.357, 7.392, 23.031], [10.286, 9.341, 18.468], [8.174, 7.388, 24.55], [2.92, 3.89, 24.553], [4.55, 7.29, 20.919], [5.732, 3.892, 24.502], [10.181, 0.344, 20.897], [8.172, 3.89, 24.546], [1.77, 9.139, 24.127], [1.754, 3.794, 20.702], [0.478, 7.39, 24.494], [1.296, 6.788, 14.547], [0.187, 4.868, 15.652], [5.821, 7.878, 17.389], [8.209, 0.123, 17.06], [0.491, 2.14, 20.406], [0.521, 5.634, 22.537], [8.123, 4.306, 17.152], [1.771, 5.638, 24.126], [7.026, 5.64, 24.127], [2.327, 9.436, 19.621], [10.034, 2.24, 18.597], [2.465, 0.166, 17.074], [9.608, 0.391, 23.021], [3.243, 9.142, 22.741], [2.919, 0.39, 24.556], [3.243, 5.641, 22.74], [0.518, 2.138, 22.539], [8.174, 0.388, 24.549], [4.359, 0.391, 23.032], [7.346, 4.914, 19.946], [6.78, 1.452, 17.333], [0.459, 8.974, 20.372], [5.699, 2.282, 20.436], [4.359, 3.892, 23.03], [7.305, 2.25, 19.174], [3.984, 0.086, 15.393], [4.635, 0.638, 20.7], [0.52, 9.135, 22.539], [8.491, 2.139, 22.733], [1.772, 2.139, 24.125], [2.917, 7.39, 24.554], [0.757, 5.595, 20.49], [2.325, 3.769, 17.182], [10.354, 8.281, 13.832], [4.643, 2.299, 18.669], [7.412, 7.328, 16.143], [2.376, 4.309, 14.65], [5.201, 0.327, 17.156], [0.966, 2.091, 15.491], [6.714, 6.653, 13.348], [9.114, 6.675, 14.103], [4.595, 8.95, 18.66], [1.178, 5.708, 17.207], [0.375, 0.667, 17.02], [4.696, 8.624, 15.916], [8.76, 5.654, 15.84], [6.615, 6.692, 20.394], [9.948, 6.926, 17.024], [10.001, 1.967, 13.215], [1.737, 7.33, 20.638], [8.756, 3.844, 18.945], [3.55, 2.05, 15.397], [7.398, 8.167, 18.657], [10.033, 9.34, 15.536], [5.855, 3.712, 10.81], [0.69, 7.905, 12.032]]}, "structure_after_r2SCAN": {"cell_angstrom": [10.5, 10.5, 30.0], "elements": "O O Si O O O O O O O Si O O O Si Si O O Si Si O O Si Si O O Si O Si Si O Si Si Si Si Si O Si Si O Si O Si O O O O O Si O O O O O O Si O O O O O O O Si O O Si O O O O O O Hf Hf Hf O O O Hf O O O O O Hf O O O Hf Hf Hf O O O Hf O O O O O Hf O O O O O O O Hf O O O O Hf O Hf O O Hf Hf O O O Hf O O O O O Hf O Hf Hf Hf Hf O Hf O O O Hf O Hf O Sn O O O O O Ce O O Sn Ce O Sn Ce O Ce O Sn O O O O O", "tags": "101000101101001011110110100000111000111111111010111100001000001000010111221122212111221111121222212112122121221211111212211122222221111211122221111111111111111111111111", "positions_angstrom": [[5.625, 8.621, 11.742], [10.096, 2.97, 6.368], [1.477, 10.304, 11.626], [10.276, 7.886, 8.491], [8.275, 9.634, 7.847], [0.673, 5.413, 7.609], [5.211, 0.088, 13.743], [6.567, 9.819, 5.703], [1.342, 6.276, 9.998], [9.21, 2.1, 11.106], [7.968, 6.648, 6.717], [6.182, 2.4, 15.829], [10.433, 0.871, 7.912], [6.603, 4.826, 8.709], [4.019, 8.557, 11.275], [10.237, 1.318, 6.357], [1.549, 1.471, 11.854], [2.608, 9.008, 14.394], [5.878, 0.983, 12.586], [1.806, 2.692, 10.747], [8.426, 7.992, 5.861], [3.24, 3.344, 11.045], [1.008, 4.854, 13.931], [3.906, 7.888, 8.267], [1.687, 5.291, 12.468], [9.047, 0.356, 5.733], [1.273, 0.52, 8.743], [5.052, 3.951, 6.887], [8.095, 9.594, 6.235], [8.754, 8.41, 8.799], [4.894, 1.312, 11.332], [1.694, 6.583, 11.542], [4.629, 2.688, 10.509], [2.573, 0.771, 6.203], [4.541, 2.48, 7.338], [5.128, 10.182, 6.368], [0.304, 10.046, 12.753], [7.09, 2.837, 14.583], [7.257, 9.116, 11.604], [10.402, 3.758, 13.312], [6.844, 4.832, 10.322], [3.0, 9.747, 11.76], [2.271, 2.718, 15.514], [0.61, 3.747, 10.767], [4.753, 6.304, 14.044], [2.347, 10.496, 7.639], [7.336, 4.453, 14.472], [4.578, 6.407, 8.118], [9.551, 3.495, 10.367], [6.414, 2.39, 13.183], [6.46, 6.108, 11.235], [8.394, 4.567, 10.76], [7.896, 7.128, 8.286], [5.435, 1.147, 7.05], [3.135, 2.264, 6.542], [9.962, 4.317, 7.33], [7.178, 0.199, 11.941], [4.354, 2.448, 8.944], [2.32, 7.533, 8.028], [6.473, 6.124, 6.36], [8.878, 5.3, 6.607], [1.109, 0.936, 5.522], [4.108, 8.594, 9.683], [0.96, 6.769, 8.503], [9.624, 3.639, 8.777], [4.681, 8.892, 7.253], [5.628, 5.337, 7.51], [1.803, 1.93, 9.328], [3.78, 10.468, 5.444], [8.157, 8.801, 10.275], [3.228, 7.21, 11.745], [1.035, 10.074, 10.051], [5.772, 5.243, 22.366], [7.027, 1.741, 23.948], [8.78, 8.321, 17.099], [3.676, -0.109, 18.63], [8.495, 5.246, 22.553], [5.773, 1.742, 22.366], [5.735, -0.007, 24.323], [3.116, 3.227, 19.032], [5.733, 6.998, 24.322], [9.71, 3.399, 20.669], [4.49, 3.432, 20.623], [10.4, 4.725, 18.57], [0.48, 3.494, 24.314], [9.611, 6.994, 22.841], [8.029, 8.38, 12.835], [9.744, 6.937, 20.655], [2.196, 1.356, 19.189], [3.299, 7.133, 19.168], [3.116, 7.198, 14.864], [7.029, 8.74, 23.948], [2.597, 6.752, 16.865], [3.247, 1.744, 22.562], [5.775, 8.739, 22.364], [9.609, 3.494, 22.84], [0.481, -0.007, 24.315], [5.129, 6.016, 18.334], [8.497, 8.743, 22.554], [2.419, 5.207, 18.886], [8.476, 1.992, 14.722], [4.359, 6.996, 22.852], [10.248, 9.036, 18.294], [8.176, 6.992, 24.371], [2.921, 3.494, 24.374], [4.532, 6.87, 20.726], [5.733, 3.496, 24.323], [10.182, -0.037, 20.717], [8.174, 3.494, 24.366], [1.772, 8.743, 23.948], [1.757, 3.428, 20.52], [0.479, 6.994, 24.315], [1.176, 6.501, 14.494], [0.126, 4.532, 15.55], [5.752, 7.481, 17.203], [8.104, -0.216, 16.93], [0.512, 1.758, 20.242], [0.523, 5.238, 22.358], [8.078, 4.052, 17.056], [1.773, 5.242, 23.946], [7.028, 5.244, 23.948], [2.298, 9.054, 19.421], [10.065, 1.871, 18.417], [2.41, -0.162, 16.919], [9.61, -0.005, 22.842], [3.245, 8.746, 22.562], [2.92, -0.006, 24.377], [3.245, 5.245, 22.56], [0.52, 1.742, 22.36], [8.176, -0.008, 24.369], [4.361, -0.005, 22.853], [7.278, 4.405, 19.834], [6.667, 1.128, 17.196], [0.438, 8.598, 20.202], [5.729, 1.918, 20.272], [4.361, 3.496, 22.851], [7.337, 1.843, 19.014], [3.93, -0.236, 15.238], [4.661, 0.264, 20.506], [0.522, 8.739, 22.36], [8.493, 1.743, 22.554], [1.774, 1.743, 23.946], [2.919, 6.994, 24.375], [0.758, 5.226, 20.325], [2.276, 3.411, 17.043], [10.103, 8.082, 13.637], [4.694, 1.939, 18.495], [7.362, 7.047, 15.951], [2.316, 4.016, 14.534], [5.123, -0.032, 16.988], [0.888, 1.789, 15.333], [6.668, 6.448, 13.337], [9.027, 6.382, 13.967], [4.582, 8.558, 18.498], [1.134, 5.378, 17.062], [0.332, 0.297, 16.822], [4.628, 8.28, 15.754], [8.746, 5.37, 15.724], [6.534, 6.22, 20.187], [9.91, 6.637, 16.907], [9.892, 1.768, 13.13], [1.737, 6.964, 20.484], [8.755, 3.447, 18.781], [3.465, 1.719, 15.217], [7.324, 7.768, 18.488], [9.931, 9.074, 15.391], [5.884, 3.626, 10.81], [0.57, 7.665, 11.973]]}, "run_times": ["melt and quench of 2 cells with the learned potential PET-MAD, 64 runs (168 atoms): 2,200 to 5,643 s each on 4 vCPUs (AMD EPYC, Intel Xeon).", "r²SCAN relaxation, 127 runs (168 atoms): 482 to 7,716 s each on 16 vCPUs (AMD EPYC, Intel Xeon).", "HSE06 single point, 4 runs (168 atoms): 494 to 1,278 s each on 16 vCPUs (AMD EPYC, Intel Xeon)."]}